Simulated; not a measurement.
{"formula": "C14H12N2O3", "space_group": "Cc", "property": "effective masses", "method": {"name": "r²SCAN+rVV10 without spin–orbit coupling or phonons, as the bare bands' conductivity masses, averaged over each edge's carriers at 300 K", "program": "The DFT code and BoltzTraP2 26.3.1"}, "notes": ["A carrier's mass is the harmonic mean over directions.", "The distance to the next band is the least at one k-point, among the states within 0.1 eV of the edge.", "Values are capped at 50 mₑ. A heavier mass is only rough, and the interpolation's noise can make it far too light.", "Coordinates of k are in the reciprocal axes of the conventional cell.", "The remaining notes are on the crystal's structure and ground state.", "In a crystal of molecules, the gap in r²SCAN+rVV10 was typically 35 to 45% narrower than by G₀W₀ in our tests."], "caution": "Some of these results are doubtful; see the notes after them.", "values": {"electron_mass_mₑ": 2.9, "electron_masses_by_direction_mₑ": {"normal to the ab plane": 1.0, "along a": 16, "along b": "over 50"}, "electron_density_of_states_mass_mₑ": 7.3, "effective_density_of_conduction_states_at_300_K_per_cm3": 4.9e+20, "conduction_bottom_at": "zone-boundary point k = (0.5, 0.5, −0.5)", "distance_to_the_next_conduction_band_eV": 0.0, "hole_mass_mₑ": 4.1, "hole_masses_by_direction_mₑ": {"at 2° from the normal to the ab plane": 1.4, "at 2° from a": 46, "along b": "over 50"}, "hole_density_of_states_mass_mₑ": 12, "effective_density_of_valence_states_at_300_K_per_cm3": 1.1e+21, "valence_top_at": "near k = (0.2, 0, −0.47)", "distance_to_the_next_valence_band_eV": 0.0}, "structure": {"cell": {"a": 10.306, "b": 13.18, "c": 8.329, "beta": 91.43}, "sites": [["C", "4a", 0, 0.0055, 0], ["C", "4a", 0.0145, 0.1952, 0.3954], ["C", "4a", 0.018, 0.2983, 0.3492], ["C", "4a", 0.0628, 0.1649, 0.5434], ["C", "4a", 0.0679, 0.3704, 0.4544], ["C", "4a", 0.1174, 0.238, 0.6503], ["C", "4a", 0.1178, 0.3411, 0.6051], ["C", "4a", 0.1679, 0.4161, 0.7154], ["C", "4a", 0.2747, 0.133, 0.1617], ["C", "4a", 0.2951, 0.2355, 0.1925], ["C", "4a", 0.3085, 0.0609, 0.2785], ["C", "4a", 0.349, 0.2662, 0.3389], ["C", "4a", 0.3634, 0.091, 0.4241], ["C", "4a", 0.3839, 0.1943, 0.4555], ["H", "4a", 0.0036, 0.0761, 0.0674], ["H", "4a", 0.0517, 0.0151, 0.8879], ["H", "4a", 0.0693, 0.4496, 0.4201], ["H", "4a", 0.1636, 0.4956, 0.6736], ["H", "4a", 0.1955, 0.27, 0.8475], ["H", "4a", 0.2324, 0.1092, 0.0474], ["H", "4a", 0.268, 0.2922, 0.1036], ["H", "4a", 0.2911, 0.019, 0.7556], ["H", "4a", 0.3644, 0.3458, 0.3652], ["H", "4a", 0.3891, 0.0361, 0.516], ["H", "4a", 0.3991, 0.4839, 0.9736], ["H", "4a", 0.4722, 0.3589, 0.8121], ["O", "4a", 0.0619, 0.0692, 0.6002], ["O", "4a", 0.165, 0.2072, 0.7915], ["O", "4a", 0.2128, 0.3961, 0.8511], ["N", "4a", 0.4338, 0.2327, 0.6023], ["N", "4a", 0.474, 0.1657, 0.6997]], "relaxed_in": "r²SCAN+rVV10", "starting_structure": "a measured one from the Crystallography Open Database"}, "ground_state": {"method": "r²SCAN+rVV10", "program": "dft", "energy_above_hull_meV_per_atom": 283, "magnetic_order": "none"}, "notes_on_the_results": {"notes": ["Electrons, whose edge lies at the zone-boundary point k = (0.5, 0.5, −0.5): 1.04 mₑ normal to the ab plane, 15.9 along a and 100 along b, with a harmonic mean of 2.90. Their density-of-states mass, with all bands and valleys, is 7.28 mₑ. At the edge's own wavevector, the next band lies 0.07 eV higher. Among the states within 0.1 eV of the edge, that vertical distance falls to zero.", "The valence band comes within 0.02 eV of its top at the zone-boundary point k = (0.5, 0.5, −0.5) too.", "Holes, whose edge lies at a point near k = (0.2, 0, −0.47): 1.41 mₑ at 2° from the normal to the ab plane, 46.2 at 2° from a and 110 along b, with a harmonic mean of 4.05. Their band comes within 0.02 eV of that edge at the zone-boundary point k = (0.5, 0.5, −0.5), where the gap counts as direct. Their density-of-states mass, with all bands and valleys, is 12.2 mₑ. At the edge's own wavevector, the next band lies 0.03 eV lower. Among the states within 0.1 eV of the edge, that vertical distance falls to zero.", "The remaining notes are on the crystal's structure and ground state.", "Its volume ends 8% smaller than in the measured structure from which it began. The calculation leaves out thermal and zero-point expansion."], "on_the_method": {"known_error": "We have no test on crystals of molecules or on bands as narrow as its holes', whose masses depend strongly on the functional, and whose real carriers often hop as small polarons."}}, "run_times": {"this_property": ["r²SCAN+rVV10 single point with band energies, 6 runs (62 atoms, 24 k-points): from 10 s (bands at 2 k-points) to 1.8 min (bands at 320 k-points) on 16 vCPUs, summing to 6.1 min.", "BoltzTraP2, band interpolation and Boltzmann transport (62 atoms, 8 bands, 485 irreducible k-points): 3 s on 4 vCPUs (AMD EPYC).", "Together these used 98 vCPU-minutes."]}}